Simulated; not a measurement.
{"molecule": "Rh(CO)3(NO)", "what": "The cross section and rate for the ionisation of tricarbonyl(nitrosyl)rhodium by electrons, with its polarisability, in the gas", "formula": "C3NO4Rh", "ligands": {"CO": "carbonyl", "NO": "nitrosyl"}, "about": "Each species is calculated as one molecule in vacuum, in its lowest form found. Molecules are chosen to fill series, and some have never been made.", "series": ["The ions of M(CO)3(NO), in the gas", "The ions of Rh(CO)ₙ(NO), in the gas"], "method": {"structure": "The lowest form found of the neutral, a singlet, from starts that the learned potential OrbMol-v2 proposed. It was relaxed in ωB97X-D3(BJ), in PySCF.", "cross_section": "The binary-encounter-Bethe (BEB) model of Kim and Rudd (Phys. Rev. A 50, 3954), a formula with no fitted constant, on the binding and kinetic energies of Hartree–Fock orbitals from PySCF 2.15.1. Those are in def2-TZVP. The level with the largest share (98%) of the orbital that ωB97X-D3(BJ)'s ion lacks is moved to ωB97M-V's vertical ionisation energy, as is any that lies above that, and the others keep Hartree–Fock's energies, which are often too deep. The rates depend strongly on those levels, so they're rougher than the peak. It's the total over all the ions that a collision gives, but leaves out excitation followed by autoionisation. Orbitals of like energies are listed together. Atoms beyond Ne have that basis uncontracted, and SBKJC core potentials, after Huo and Kim (Chem. Phys. Lett. 319, 576). Ionisation from those cores is left out.", "on_G₀W₀'s_levels": "The same sum, on ωB97X-D3(BJ)'s orbitals in that basis, with their binding energies from PySCF's G₀W₀ (density-fitted, by analytic continuation), and with no level moved. Each estimates a band of the photoelectron spectrum, without spin–orbit coupling, though beyond about 20 eV a real band often breaks up into satellites. Levels that DFT puts deeper than 40 eV only keep DFT's energies, and are marked so. A level's make-up is Löwdin's, in the free atoms' orbitals.", "dipole_and_polarisability": "ωB97M-V without its VV10 term, in PySCF, with all electrons in x2c-TZVPPall and diffuse functions. The polarisability is the electronic part alone, from the dipole in small static fields."}, "checks_against_measurements": ["On 1 measured peak cross section of a transition metal's compound, BEB on Hartree–Fock's levels is off by 0.30 Å² (2.0%), but that is too few to judge. BEB on G₀W₀'s levels is off by 9.7%.", "The rates, and the cross sections away from the peak, aren't checked.", "On 23 measured first photoelectron bands of transition metals' compounds (mostly closed shells), G₀W₀ is off by a mean of 0.25 eV (2.6%) and at most 0.7 eV, which passes the limit of 5% that was set beforehand. Their deeper levels aren't checked.", "On 16 measured polarisabilities (of hydrides, halides, three metallocenes and OsO4), ωB97M-V is off by a mean of 0.31 Å³ (3.6%), which passes the limit of 6% that was set beforehand, as do its trends. It had no case like this one, so this counts as unchecked."], "doubts": ["Some of these results are doubtful; see the notes after them."], "vertical_ionisation_energy_eV": {"ωB97M-V": 8.7, "PBE0-D3(BJ)": 8.85, "r²SCAN-D4": 8.97, "B2GP-PLYP-D3(BJ)": 10.26}, "Hartree–Fock_orbitals_[binding_eV,kinetic_eV,electrons]": [[9.1, 58.6, 4, "moved to the ionisation energy"], [10.7, 64.6, 2], [12.5, 70.1, 4], [17.9, 53.0, 16], [18.6, 47.4, 2], [19.3, 53.3, 4], [20.9, 68.0, 2], [22.4, 69.1, 6], [26.7, 72.8, 2], [41.7, 78.1, 6], [43.9, 76.5, 2], [65.7, 64.9, 6], [103.2, 43.3, 2], [310.3, 436.2, 6], [430.0, 602.4, 2], [562.6, 794.4, 8]], "BEB_cross_section_Å²": {"10 eV": 0.319, "12 eV": 0.911, "15 eV": 2.0, "20 eV": 3.97, "30 eV": 8.54, "50 eV": 13.1, "70 eV": 14.7, "100 eV": 15.2, "200 eV": 13.1, "500 eV": 8.27, "1000 eV": 5.17}, "its_peak": {"eV": 94, "Å²": 15.2}, "BEB_rate_coefficient_for_Maxwellian_electrons_m³_per_s": {"kT = 2 eV": {"value": 4.5e-16, "with_the_methods'_highest_and_lowest_ionisation_energies": [2.1e-16, 4.5e-16]}, "kT = 3 eV": {"value": 2.9e-15, "with_the_methods'_highest_and_lowest_ionisation_energies": [1.8e-15, 2.9e-15]}, "kT = 5 eV": {"value": 1.7e-14, "with_the_methods'_highest_and_lowest_ionisation_energies": [1.3e-14, 1.7e-14]}, "kT = 10 eV": {"value": 8.8e-14, "with_the_methods'_highest_and_lowest_ionisation_energies": [7.6e-14, 8.8e-14]}}, "on_G₀W₀'s_levels": {"G₀W₀_levels_[binding_eV,kinetic_eV,electrons,make-up]": [[8.7, 61.5, 4, "39% Rh 4d, 22% O 2p"], [9.2, 64.3, 2, "56% Rh 4d"], [10.6, 70.1, 4, "79% Rh 4d"], [15.7, 56.3, 4, "38% O 2p, 21% C 2p"], [16.3, 53.4, 14, "57% O 2p, 29% C 2p"], [16.8, 54.7, 4, "48% O 2p, 42% N 2p"], [17.8, 69.5, 2, "45% O 2p"], [19.3, 67.9, 6, "48% O 2p, 22% C 2s"], [22.4, 73.4, 2, "37% N 2s, 20% O 2s"], [35.3, 79.2, 6, "57% O 2s"], [36.9, 77.7, 2, "46% O 2s, 26% N 2s"], [58.0, 65.2, 6, "98% Rh 4p", "DFT's"], [91.4, 43.9, 2, "95% Rh 4s", "DFT's"], [283.6, 435.4, 6, "99% C 1s", "DFT's"], [397.5, 601.5, 2, "100% N 1s", "DFT's"], [525.8, 793.7, 8, "100% O 1s", "DFT's"]], "BEB_cross_section_Å²": {"10 eV": 0.365, "12 eV": 1.24, "15 eV": 2.55, "20 eV": 5.55, "30 eV": 11.0, "50 eV": 16.0, "70 eV": 17.7, "100 eV": 18.0, "200 eV": 15.3, "500 eV": 9.53, "1000 eV": 5.92}, "its_peak": {"eV": 90, "Å²": 18.0}, "BEB_rate_coefficient_for_Maxwellian_electrons_m³_per_s": {"kT = 2 eV": 5.8e-16, "kT = 3 eV": 3.9e-15, "kT = 5 eV": 2.2e-14, "kT = 10 eV": 1.1e-13}, "agreement": "Its first level, at 8.75 eV, is within 1% of ωB97M-V's vertical ionisation energy without its spin–orbit shift. Its peak is 19% above that on Hartree–Fock's levels, and its rate at kT = 3 eV is 32% above theirs."}, "in_ωB97M-V": {"dipole_moment_D": 0.26, "mean_polarisability_Å³": 14.8}, "atoms_in_ωB97X-D3(BJ)_Å": "Rh 0.000 0.000 0.000; C -1.319 0.186 -1.462; O -2.075 0.247 -2.304; C -0.924 1.048 1.399; O -1.447 1.609 2.232; C 1.322 1.345 -0.597; O 2.113 2.082 -0.935; N 0.576 -1.621 0.423; O 0.946 -2.666 0.705", "notes_on_the_results": {"doubts": ["The double hybrid lies 1.29 eV outside the other functionals' range for the vertical ionisation energy. Either side may be wrong, as where one determinant describes a species badly.", "In the reference determinant of B2GP-PLYP-D3(BJ), Rh(CO)3(NO)⁺ at the neutral's structure is a mixture of spins (⟨S²⟩ is 1.31, against 0.75 for a pure doublet), which makes B2GP-PLYP-D3(BJ) less sure.", "In B2GP-PLYP-D3(BJ), Rh(CO)3(NO)⁺ at the neutral's structure slid away from the electronic state that it started in."]}, "run_times": ["ωB97X-D3(BJ) relaxations of a neutral species, with its vibrations, and its single points in four functionals and with spin–orbit coupling, and its ions at that structure, its Hartree–Fock orbitals and its dipole in small fields, in PySCF (9 atoms): 1,147 s on 8 vCPUs (AMD EPYC).", "ωB97X-D3(BJ) single points of a neutral and its cation, with the neutral's Hartree–Fock orbitals and G0W0 levels, in PySCF (9 atoms): 93 s on 8 vCPUs (AMD EPYC)."]}